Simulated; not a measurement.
{"step": "Zn(C2H5)Cl* → ZnCl* + C2H5*", "face": "Ru(0001)", "about": "Part of a network of reactions for the thermal atomic layer deposition of Ru on itself. The slab was cut from the crystal at rev-vdW-DF2's lattice (a = 2.711, c = 4.276 Å), and is 6.4 Å thick, with its lowest 50% of atoms held. In rev-vdW-DF2's tests of this slab with Cl, CO and an adatom, a finer k-mesh than the energies' moved an energy of adsorption by up to 0.01 eV (0.5%), a wider cell (where the site was the same) by 0.01 eV (0.6%), and more held layers by 0.07 eV (3.3%), where the percentages are of those energies' mean size.", "method": "Plane-wave PAW DFT in our DFT code. rev-vdW-DF2 made the structures and vibrations, from starts that learned potentials proposed, and r²SCAN+rVV10, optB88-vdW and RPBE are single points on those structures. optB88-vdW is close kin to rev-vdW-DF2, so their agreement shows little, and RPBE has no dispersion, so it binds large fragments too weakly. A star marks what is adsorbed. Each fragment is alone in its cell on a clean face, where a film that grows is crowded and rough. Energies are electronic, with no zero-point energy unless they say so. The slab is Ru64, with its lowest 32 atoms held, in a cell of 1.02 nm² by 27.5 Å, with a dipole correction. Its k-mesh is 2×2 shifted for structures and 3×3 shifted for energies, which are extrapolated from a Gaussian smearing of 0.2 eV. Each energy had a search for lower electronic states. rev-vdW-DF2's also tested for a magnet, and the other methods have spin only where it found one. Wavenumbers are with the slab held still, so by the reduced mass the stretch of a bond to one of its atoms is too low, by up to about half where that atom is much the lighter. Reactants and products are each at their lowest found, and apart, from runs that aren't among those timed here. Free molecules and solids were relaxed in rev-vdW-DF2 too, in cells and meshes of their own, and each method has one cutoff for them and the slab. Atoms count as bonded within 1.22 times the sum of their covalent radii plus 0.1 Å, and hollows of different stacking aren't told apart.", "search": "The learned potential PET-MAD began 36 scans and 80 guesses with the bonds half made, and refined the lowest. Another learned potential climbed from 32 copies of the lowest tops. DFT tried 3 of the lowest paths, and a lower one may exist. Moves between sites and conformers are taken to be faster than the step. One calculator jumped between all these structures, which is the likely cause of any warning on its trajectory's energy.", "known_errors": ["Against 15 barriers of small molecules on Ru, Rh, Ir and NiAl, derived from measurements (three are those of functionals that match molecular beams, one of them RPBE), the mean absolute error was 0.41 eV (46% of the mean size) in rev-vdW-DF2, 0.50 (55%) in r²SCAN+rVV10, 0.35 (39%) in optB88-vdW and 0.16 (18%) in RPBE. On average rev-vdW-DF2 put the 7 from the gas 0.56 eV (77%) too low, the 5 splittings on the surface 0.29 eV (31%) too low and the 3 recombinations 0.28 eV (22%) too high. In rev-vdW-DF2, 29 differences between them of over 0.2 eV (0.87 on average) were 58% off, and 86% had the right sign. So rev-vdW-DF2 missed our pass mark (0.2 eV and 25%, with differences under 50% off and 85% right in sign). RPBE met it. Trends between faces are barely tested. No measured case had a halogen, a precursor or a large ligand, or was on Mo or a silicide.", "In all 26 whole reactions that were checked against tabulated enthalpies (of metal halides, carbonyls and RuO₄), all four methods put the way from the gaseous precursor to the film too far uphill, by a mean 1.6 to 1.9 eV a molecule (47% to 57% of the mean size). Their spread doesn't show this error, and how it's shared among the steps is unknown.", "A random 162 steps were searched again on PET-MAD alone, about three times as hard and from another seed. In rev-vdW-DF2 its top was over 0.1 eV lower (about 14% of a typical barrier) in 24, and that much higher in 11. Only 10 of the lower ones were converged saddles that lead to the products, and those were at most 0.5 eV lower.", "As a test of the program alone, VASP made r²SCAN+rVV10 single points on the same structures for 1099 steps of smaller fragments without spin. Its barriers differed from our DFT code's by a mean 0.004 eV (0.6% of their mean size), and by at most 0.03."], "outcome": "On the lowest proposed path DFT couldn't converge this step's saddle, so the barrier is only an estimate, which may be too high or too low. The top is no stationary point: DFT relaxed it with its reacting coordinates held where PET-MAD's path was highest, and with springs on any other bond within the adsorbate that was about to part. Its distances from the slab were held too, as a first relaxation slid away from that point or was otherwise unsound. ", "in_rev-vdW-DF2": {"apart": {"ZnCl*": "Zn to 3 Ru", "C2H5*": "C to 3 Ru; H to 1 Ru (×2)"}, "at_the_top": {"bonds_to_the_slab_Å": "none, and the nearest contact is 2.28 Å", "own_bonds_Å": {"Zn1–C2": 1.92, "C2–H3": 1.1, "C2–H4": 1.1, "C2–C5": 1.53, "C5–H6": 1.1, "C5–H7": 1.13, "C5–H8": 1.1, "Zn1–Cl9": 2.1}, "bader_charge_e": 0.0, "bader_charges_e": {"Zn1": 0.84, "C2": -0.27, "H3": 0.0, "H4": 0.01, "C5": 0.02, "H6": -0.01, "H7": -0.04, "H8": 0.01, "Cl9": -0.56}, "work_function_eV": {"clean": 5.3, "with_it": 5.47}, "largest_move_of_a_slab_atom_Å": 0.02, "wavenumbers_cm-1": "21i 8i 2i 21 45 73 103 115 248 285 390 571 635 911 954 991 1166 1209 1302 1388 1402 1412 2630 2917 2934 2982 2998", "structure_Å": "Zn1 0.00 0.00 5.39; C2 1.17 0.79 4.10; H3 1.70 -0.04 3.59; H4 1.94 1.37 4.64; C5 0.45 1.66 3.07; H6 -0.35 1.12 2.54; H7 1.18 2.03 2.29; H8 0.00 2.57 3.50; Cl9 -1.30 -0.87 6.78"}}, "notes": ["Zn(C2H5)Cl* has no energy, as it relaxed to Zn(C2H5)* + Cl*.", "No barrier was sought between the gas and its adsorbed state."], "run_times": ["a search for a fragment's poses with the learned potential PET-MAD (73 atoms): 495 s on 16 vCPUs (AMD EPYC).", "a search for a step's saddles with the learned potential PET-MAD (73 atoms): 2,789 s on 16 vCPUs (Intel Xeon).", "rev-vdW-DF2 search for a saddle and its ends in our DFT code, with the learned potential PET-MAD choosing the steps (73 atoms): 1,635 s on 16 vCPUs (AMD EPYC).", "rev-vdW-DF2 relaxation of a slab in our DFT code (64 atoms): 29 s on 16 vCPUs (AMD EPYC).", "rev-vdW-DF2 single point on a slab in our DFT code, with a search for lower electronic states, 3 runs (64 to 73 atoms): 17 to 314 s each on 16 vCPUs (AMD EPYC).", "r²SCAN+rVV10 single point on a slab in our DFT code, with a search for lower electronic states, 2 runs (64 to 73 atoms): 195 to 233 s each on 16 vCPUs (AMD EPYC, Intel Xeon).", "optB88-vdW single point on a slab in our DFT code, with a search for lower electronic states, 2 runs (64 to 73 atoms): 38 to 114 s each on 16 vCPUs (AMD EPYC, Intel Xeon).", "RPBE single point on a slab in our DFT code, with a search for lower electronic states, 2 runs (64 to 73 atoms): 31 to 45 s each on 16 vCPUs (AMD EPYC).", "searches for saddles and their ends with a learned potential, and not DFT (73 atoms): 37 s on one shared H100.", "rev-vdW-DF2 relaxation of a held top in our DFT code, with the learned potential PET-MAD choosing the steps (73 atoms): 74 s on 16 vCPUs (AMD EPYC).", "rev-vdW-DF2 force constants of an adsorbate by finite differences in our DFT code, 2 runs (73 atoms): 428 to 521 s each on 16 vCPUs (AMD EPYC)."]}